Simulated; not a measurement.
{"formula": "Al17O21N3", "space_group": "P1", "property": "point defect", "of": {"defect": "Fe on Al's site", "site": ["Al", "1a", 0.0035, 0.9971, 0.5058]}, "method": {"name": "HSE06 supercell at one k-point, with the atoms held where r²SCAN left them after a search in PBEsol, and corrected for its size", "program": "VASP 6.6.1, with our DFT code for the band gap and the permittivities, and pydefect 0.10.1 for the correction", "known_error": "Twelve levels of V to Ni in five semiconductors, none an oxide or halide, lay 0.2 eV too near the valence band on average and up to 0.75."}, "notes": ["Charges from +1 to −3 were calculated, in a supercell of 82 atoms whose images lie 9.6 Å apart. There, at one mean-value k-point, away from Γ, VASP relaxed 28 defect structures with PBEsol, and then, with r²SCAN, the best at each charge that the defect held. A relaxation stops, often at its first step in the second functional, once it is predicted to gain under 4 meV more in the first or 8 meV in the second, and that gain is counted. One that runs out of steps may have up to 50 meV left. The size correction (after Kumagai and Oba) uses a static permittivity of 8.9 to 9.5 by axis. Of three sites it is on the one that is lowest at a charge of −1, by 0.74 and 2.16 eV in PBEsol. Its other charges were started only there, and on another site its levels may differ. Of the 17 sites that Al has, only three were calculated.", "VASP then ran HSE06 on four of the defect's structures and on the perfect cell, with the atoms held. Those are the states that were stable in r²SCAN or might become so, with any other spin that lay lowest in PBEsol but that neither of the two could hold, and the hybrid hasn't tested any other charge. The valence-band top is the perfect cell's highest level, moved by r²SCAN's step from its k-point to the true top, and the gap of 5.9 eV is HSE06's by our DFT code.", "Only the nearest neighbours are listed, so longer bonds may be left out.", "The remaining notes are on the crystal's structure and ground state.", "The gap in r²SCAN is typically 20 to 30% too narrow, by our tests."], "caution": "Some of these results are doubtful; see the notes after them.", "structure": {"cell": {"a": 5.656, "b": 7.923, "c": 9.643, "alpha": 66.24, "beta": 73, "gamma": 89.6}, "sites": [["Al", "1a", 0, 0, 0], ["Al", "1a", 0.0035, 0.9971, 0.5058], ["Al", "1a", 0.0824, 0.7012, 0.8335], ["Al", "1a", 0.1705, 0.1707, 0.6706], ["Al", "1a", 0.1809, 0.6571, 0.1637], ["Al", "1a", 0.2632, 0.6252, 0.5082], ["Al", "1a", 0.3358, 0.3366, 0.8489], ["Al", "1a", 0.3517, 0.3309, 0.3306], ["Al", "1a", 0.419, 0.0327, 0.1677], ["Al", "1a", 0.5026, 0.9963, 0.5072], ["Al", "1a", 0.5951, 0.9652, 0.8413], ["Al", "1a", 0.6521, 0.6619, 0.6833], ["Al", "1a", 0.6692, 0.6589, 0.1627], ["Al", "1a", 0.744, 0.3687, 0.505], ["Al", "1a", 0.8243, 0.3295, 0.8465], ["Al", "1a", 0.8287, 0.8228, 0.3447], ["Al", "1a", 0.9233, 0.294, 0.1779], ["O", "1a", 0.0096, 0.2475, 0.0021], ["O", "1a", 0.0145, 0.2391, 0.5029], ["O", "1a", 0.1456, 0.904, 0.1723], ["O", "1a", 0.1682, 0.4164, 0.1891], ["O", "1a", 0.1678, 0.4046, 0.6833], ["O", "1a", 0.1694, 0.9242, 0.6612], ["O", "1a", 0.3206, 0.089, 0.843], ["O", "1a", 0.3272, 0.0814, 0.3427], ["O", "1a", 0.338, 0.5754, 0.8327], ["O", "1a", 0.3429, 0.5828, 0.3256], ["O", "1a", 0.4944, 0.7577, 0.0202], ["O", "1a", 0.504, 0.2407, 0.9958], ["O", "1a", 0.6619, 0.4175, 0.6837], ["O", "1a", 0.6679, 0.4205, 0.1813], ["O", "1a", 0.6804, 0.9111, 0.6662], ["O", "1a", 0.6897, 0.9046, 0.1726], ["O", "1a", 0.8415, 0.0676, 0.3468], ["O", "1a", 0.8399, 0.5764, 0.8219], ["O", "1a", 0.8477, 0.5951, 0.326], ["O", "1a", 0.9982, 0.7589, 0.5003], ["O", "1a", 1.0001, 0.7455, 0.0138], ["N", "1a", 0.4823, 0.2355, 0.5063], ["N", "1a", 0.5239, 0.7585, 0.506], ["N", "1a", 0.8615, 0.0944, 0.8359]], "relaxed_in": "r²SCAN", "starting_structure": "a calculated one from the Materials Project"}, "values": {"host_band_gap_eV": 5.87, "stable_charges": [0, -1, -2], "transition_levels": [{"charges": "0/-1", "above_valence_band_eV": 2.26, "below_conduction_band_eV": 3.61}, {"charges": "-1/-2", "above_valence_band_eV": 5.71, "below_conduction_band_eV": 0.16}]}, "ground_state": {"method": "r²SCAN", "program": "our DFT code", "energy_above_hull_meV_per_atom": 52, "magnetic_order": "none"}, "notes_on_the_results": {"notes": ["As the Fermi level rises through the gap, the defect's charge goes from 0 to −1, then −2. (0/−1) lies 2.26 eV above the valence-band top and 3.61 eV below the conduction-band bottom. (−1/−2) lies 5.71 eV above the valence-band top and 0.16 eV below the conduction-band bottom. No positive state was found to be stable in the gap.", "Counting from the valence-band top, the study from r²SCAN's energies, in the same gap, has (+1/0) at 0.50 eV; (0/−1) at 2.68 eV; (−1/−2) at 5.56 eV.", "At a charge of −1, with four unpaired electrons and 94% of the atoms' spin on one Fe, it has 6 O at 2.07 to 2.11 Å, where Al had 6 O at 1.89 to 1.94 Å. At a charge of −2, with three unpaired electrons and 96% of the atoms' spin on one Fe, it has 6 O at 2.15 to 2.20 Å, where Al had 6 O at 1.89 to 1.94 Å. At a charge of 0, with five unpaired electrons and 87% of the atoms' spin on one Fe, it has 6 O at 1.98 to 2.04 Å, where Al had 6 O at 1.89 to 1.94 Å.", "Where Fe has a partly filled d or f shell, its levels are less sure, since its structures and spins come from semilocal functionals, and a hybrid too can misplace such a shell. That near the conduction-band bottom, and at so high a charge, (−1/−2) may not lie in the gap at all, given the error of the correction for the cell's size.", "HSE06 often makes so wide a gap too narrow, by a few tenths of an eV or, in the widest, by over 2 eV, so levels may lie further from one edge or both than is given, and one just inside the true gap may be missed."]}, "run_times": {"this_property": ["Our DFT code, r²SCAN single point (41 atoms, 36 k-points): 31 s on 4 vCPUs (Intel Xeon 6975P-C).", "Our DFT code, HSE06 single point with band energies (41 atoms, 16 k-points, bands at 2 k-points): 3.2 min on 16 vCPUs (AMD EPYC).", "Our DFT code, r²SCAN single point with band energies (41 atoms, 54 k-points, bands at 4 k-points): 38 s on 4 vCPUs (AMD EPYC 9R45).", "Our DFT code, r²SCAN DFPT Γ-point phonons, permittivity and Born charges with their ground state (41 atoms, 36 k-points, further k-points of its own for the field's response): 2.4 min on 16 vCPUs (AMD EPYC).", "pydefect, finite-size charge corrections, 34 runs: 2 to 3 s each on 4 vCPUs, summing to 78 s.", "Its runs, timed or not, include those on the perfect crystal, and the semilocal search for the defect's structures."]}}